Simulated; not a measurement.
{"formula": "HfZr2Ir2In3", "space_group": "Amm2", "property": "electric field gradients and quadrupole couplings", "method": {"name": "r²SCAN", "program": "dft", "known_error": "These runs use's own PAW data, which differ from the ground state's."}, "notes": ["The gradients are for atoms at rest. Vzz is the tensor's principal value of largest size. A coupling is the size of eQVzz/h, for the isotope's tabulated quadrupole moment Q (Stone, IAEA, INDC(NDS)-0833, 2021). A site's number counts its element's sites in the structure's order.", "Spin–orbit coupling is left out, which can move the gradients at and beside Hf, Ir and In. In our tests it moved some heavy elements' by next to nothing, and Bi's in Bi₂Se₃ by over half."], "caution": "Some of these results are doubtful; see the notes after them.", "values": {"sites": {"Hf": {"Vzz_1e21_V_per_m2": 29.6, "asymmetry": 0.29, "isotope": "177Hf", "quadrupole_coupling_size_MHz": 2416, "highest_NQR_line_MHz": 513}, "Zr": {"Vzz_1e21_V_per_m2": 10.5, "asymmetry": 0.28, "isotope": "91Zr", "quadrupole_coupling_size_MHz": 44.8, "highest_NQR_line_MHz": 13.2}, "Ir": {"Vzz_1e21_V_per_m2": 25.0, "asymmetry": 0.05, "Vzz_axis": "along a", "isotope": "191Ir", "quadrupole_coupling_size_MHz": 493, "highest_NQR_line_MHz": 246}, "In1": {"Vzz_1e21_V_per_m2": -9.57, "asymmetry": 0.35, "isotope": "115In", "quadrupole_coupling_size_MHz": 179, "highest_NQR_line_MHz": 29.5}, "In2": {"Vzz_1e21_V_per_m2": -8.93, "asymmetry": 0.48, "isotope": "115In", "quadrupole_coupling_size_MHz": 167, "highest_NQR_line_MHz": 27.3}}}, "structure": {"cell": {"a": 3.283, "b": 12.987, "c": 7.51}, "sites": [["Hf", "2a", 0, 0, 0], ["Zr", "4d", 0, 0.2109, 0.3654], ["Ir", "4e", 0.5, 0.1653, 0.0756], ["In", "2b", 0.5, 0, 0.3459], ["In", "4e", 0.5, 0.1156, 0.6929]], "relaxed_in": "r²SCAN", "starting_structure": "a calculated one from the Open Quantum Materials Database"}, "ground_state": {"method": "r²SCAN", "program": "dft", "energy_above_hull_meV_per_atom": 0, "magnetic_order": "none"}, "notes_on_the_results": {"notes": ["By Löwdin's projections in the DFT code, Ir's d orbitals hold 8.01 electrons, and dxy + dx²−y² − (dxz + dyz)/2 − dz² is +0.06, with z along the axis of Vzz. These counts move charge from anions to cations, so they compare only between sites with like neighbours, and to about 0.03 electron. A positive imbalance makes Vzz more positive, but uneven p orbitals, which aren't counted, often outweigh it.", "The gradient at Ir is less sure than the known error says.", "At Hf, Zr, In1 and In2, a coarser mesh of k-points may change the gradient by up to a quarter, or by 0.04 × 10²¹ V/m² where it is small."]}, "run_times": {"this_property": ["r²SCAN single point with electric field gradients (8 atoms, 2,496 k-points): 4.1 min on 4 vCPUs (Intel Xeon).", "r²SCAN single point with electric field gradients on a coarser k-mesh as a check (8 atoms, 1,248 k-points): 1.8 min on 4 vCPUs (Intel Xeon).", "r²SCAN single point (8 atoms, 576 k-points): 52 s on 4 vCPUs (AMD EPYC).", "Together these used 27 vCPU-minutes."]}}